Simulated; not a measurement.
{"formula": "BaAgN", "space_group": "C2/m", "property": "plasma frequency and Fermi velocity", "method": {"name": "r²SCAN+rVV10", "program": "The DFT code and BoltzTraP2 26.3.1", "known_error": "In our tests on 28 metals, its plasma frequencies missed the measured ones by 13% in the median and were mostly too high, most of all in the magnets Fe and FeSn, at 1.7 and 2.6 times the measured."}, "notes": ["BoltzTraP2 interpolated the bands from 3496 irreducible k-points. The sums over the Fermi surface are at 300 K, without spin–orbit coupling. The plasma frequency is Drude's, unscreened. All electrons are taken to have one mean free path λ, which isn't calculated. Correlations that make electrons heavier are left out."], "structure": {"cell": {"a": 8.112, "b": 4.486, "c": 7.967, "beta": 105.46}, "sites": [["Ag", "4i", 0.1612, 0, -0.0097], ["Ba", "4i", 0.4128, 0, 0.6932], ["N", "4i", 0.0781, 0, 0.5387]], "relaxed_in": "r²SCAN+rVV10", "starting_structure": "a calculated one from the Alexandria database"}, "values": {"plasma_frequency_eV": 2.88, "rms_fermi_velocity_1e5_m_per_s": 3.99, "resistivity_times_mean_free_path_1e-16_ohm_m2": 25.8, "lowest_plasma_frequency_eV": 1.91, "highest_plasma_frequency_eV": 3.51, "resistivity_times_mean_free_path_along_best_axis_1e-16_ohm_m2": 17.7, "resistivity_times_mean_free_path_along_worst_axis_1e-16_ohm_m2": 45.0}, "ground_state": {"method": "r²SCAN+rVV10", "program": "dft", "energy_above_hull_meV_per_atom": 69, "magnetic_order": "none"}, "notes_on_the_results": {"notes": ["The plasma frequency is 3.51 eV normal to the bc plane, 3.00 along b and 1.91 along c, with a root mean square of 2.88. On their own k-mesh, these sums have 0.47 states per eV and atom at the Fermi level.", "The resistivity times λ is 17.7 × 10⁻¹⁶ Ω m² at 2° from the normal to the bc plane, 26.7 along b and 45.0 at 2° from c, with a harmonic mean of 25.8."]}, "run_times": {"this_property": ["r²SCAN+rVV10 single point with band energies, 9 runs (6 atoms, 300 k-points): from 9 s (bands at 164 k-points) to 15 s (bands at 1,165 k-points) on 16 vCPUs (AMD EPYC), summing to 1.9 min.", "BoltzTraP2, band interpolation and Boltzmann transport, 3 runs (6 atoms, 4 bands): from 4 s (164 irreducible k-points) to 7 s (1,214 irreducible k-points) on 4 vCPUs (AMD EPYC), summing to 15 s.", "BoltzTraP2, band interpolation and Boltzmann transport (6 atoms, 4 bands, 3,496 irreducible k-points): 32 s on 32 vCPUs (AMD EPYC).", "Together these used 48 vCPU-minutes."]}}